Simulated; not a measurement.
{"formula": "Cd3PI2Cl", "space_group": "Pm", "property": "spin–orbit splittings at the band edges", "method": {"name": "r²SCAN with spin–orbit coupling", "program": "dft", "known_error": "In our tests on 11 semiconductors with no atom heavier than tellurium, r²SCAN's split-off energies were typically 5% under the measured ones (in Carrier and Wei, arXiv:cond-mat/0403409), while its gaps are usually too narrow, and its spin splittings have had only one test against measurement (Sakano et al., arXiv:1205.3005)."}, "notes": ["The bands, and so the gap, were made self-consistent with spin–orbit coupling, with no atom moved.", "The remaining notes are on the crystal's structure and ground state.", "The gap in r²SCAN+rVV10 is typically 20 to 30% too narrow, by our tests."], "values": {"r²SCAN_gap_without_the_coupling_eV": 1.66, "r²SCAN_gap_with_the_coupling_eV": 1.64, "valence_top_at": "Γ", "conduction_bottom_at": "Γ", "valence_spin_splitting_meV": 0, "valence_spin_splitting_coefficient_α_eV_Å": 0.06, "conduction_spin_splitting_meV": 4, "conduction_spin_splitting_coefficient_α_eV_Å": 0.29}, "structure": {"cell": {"a": 7.01, "b": 4.387, "c": 7.591, "beta": 91.53}, "sites": [["Cd", "1a", 0, 0, 0], ["Cd", "1a", 0.4551, 0, 0.7277], ["Cd", "1b", -0.0053, 0.5, 0.58], ["P", "1a", 0.1031, 0, 0.6922], ["I", "1a", 0.6107, 0, 0.0746], ["I", "1b", 0.1423, 0.5, 0.2165], ["Cl", "1b", 0.6102, 0.5, 0.5875]], "relaxed_in": "r²SCAN+rVV10", "starting_structure": "a calculated one, made by putting other elements into a structure from the Materials Project or the Crystallography Open Database and relaxing it with the learned potential PET-OMat"}, "ground_state": {"method": "r²SCAN+rVV10", "program": "dft", "energy_above_hull_meV_per_atom": 44, "magnetic_order": "none"}, "notes_on_the_results": {"notes": ["Without the coupling, neither edge is a threefold level that lies clear of the other bands, so no split-off energy is given.", "Spins at the valence edge: the band's two branches lie within 1 meV of each other. Near Γ they part by 2αk, with a linear coefficient α of 0.06 eV Å along [0 1 0] and next to nothing across it. The spins keep mostly to one axis, along [2 0 −1]. Their component along it makes up 98% of their squared length, with each direction of k weighted by its splitting squared. Rashba's pattern makes up 52% of the spins' squared length, with the same weights.", "Spins at the conduction edge: the band's two branches lie 4.4 meV apart. The edge lies 0.009 Å⁻¹ from Γ, where time reversal makes them meet, and under 1 meV lower than the band there. Near Γ they part by 2αk, with a linear coefficient α of 0.29 eV Å along [3 0 −2], 0.19 along [0 1 0], and next to nothing at right angles to both. The spins circle round the point at right angles to k, in Rashba's pattern. Their component along any one axis makes up at most 71% of their squared length, with each direction of k weighted by its splitting squared. Rashba's pattern makes up 93% of the spins' squared length, with the same weights."]}, "run_times": {"this_property": ["r²SCAN single point, 2 runs (7 atoms): 21 s (48 k-points) and 37 s (168 k-points) on 4 vCPUs (Intel Xeon).", "r²SCAN single point with band energies, 2 runs (7 atoms, 48 k-points): 17 s (bands at 10 k-points) and 46 s (bands at 94 k-points) on 4 vCPUs (Intel Xeon).", "r²SCAN+SOC single point with band energies (7 atoms, 48 k-points, with a search for the band edges over many further k-points): 39 s on 16 vCPUs (Intel Xeon).", "Together these used 18 vCPU-minutes."]}}